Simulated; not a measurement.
{"formula": "BP", "space_group": "F-43m", "property": "doping limits", "method": {"name": "r²SCAN supercells of the charged native defects, at one k-point, corrected for their size, and set against HSE06's band edges, with the energies of some that come near setting a limit from a larger supercell of 128 atoms", "program": "VASP 6.6.1, with our DFT code for the band edges and the permittivity, and pydefect 0.10.1 for the correction", "known_error": "Where two crystals' limits differed by 0.75 eV or more, the one with the lower value had reached the higher measured carrier density in 26 of 26 p-type pairs, mostly against three oxides, and 36 of 47 n-type ones, and in wide gaps the limits can be too hopeful by 0.7 eV or more."}, "notes": ["The limits are from vacancies of B and P; interstitial B and P; the antisites P on B and B on P. Net charges are in brackets, with any spin. With its electrons paired, each is taken at its usual charges, or, if it has none, at growing charges of both signs, up to one that is too great for it, and beyond 4 only as far as its ions' full charges lead. Unpaired electrons are tried where one of those states has a level for them. A listed state needn't be the defect's stable one anywhere in the gap, and at a high charge may include carriers that the host traps beside it. The supercell has 54 atoms, and its images lie 9.6 Å apart. There, at one mean-value k-point, away from Γ, VASP relaxed 41 defect structures with PBEsol, and then, with r²SCAN, each defect's best at each charge that it held. A relaxation stops, often at its first step in the second functional, once it is predicted to gain under 4 meV more in the first or 8 meV in the second, and that gain is counted. One that runs out of steps may have up to 50 meV left. The size correction (after Kumagai and Oba) uses a static permittivity of 8.8.", "A limit is the Fermi level at which the first of these native defects costs nothing, and says nothing of whether a dopant dissolves or is shallow.", "The remaining notes are on the crystal's structure and ground state.", "The gap in r²SCAN is typically 20 to 30% too narrow, by our tests."], "structure": {"cell": {"a": 4.537}, "sites": [["B", "4a", 0, 0, 0], ["P", "4c", 0.25, 0.25, 0.25]], "relaxed_in": "r²SCAN", "starting_structure": "a measured one from the Crystallography Open Database"}, "values": {"host_band_gap_eV": 1.96, "p_type_limit_above_valence_band_eV": -0.94, "n_type_limit_below_conduction_band_eV": -1.01, "growth_for_these_limits": "the best for each doping"}, "ground_state": {"method": "r²SCAN", "program": "our DFT code", "energy_above_hull_meV_per_atom": 0, "magnetic_order": "none"}, "notes_on_the_results": {"notes": ["Aligned by the mean electrostatic potential, HSE06's valence-band top lies 0.39 eV below r²SCAN's, and its conduction-band bottom 0.13 eV above r²SCAN's, whose gap is 1.44 eV with the supercell's settings. The chemical potentials are bounded by the crystal's competing phases, calculated in our DFT code with r²SCAN at 0 K. Any lower form of its own formula is ignored.", "With r²SCAN, VASP also relaxed the defects that come within 0.2 eV of setting a limit in a larger supercell, of 128 atoms whose images lie 12.8 Å apart, and corrected them likewise. That changed their energies by 0.00 eV for P on B (2+), −0.08 eV for the B vacancy (3−), 0.00 eV for B on P (2−) and +0.09 eV for the B vacancy (2−, spin 1/2). The results include those changes, while the structures and the other defects' energies are the first cell's. The first cell alone gave a p-type limit of −0.95 eV and an n-type limit of −1.03 eV. In our tests, doubling the cell once more moved such defects' pinning levels by 0.03 eV on average, either way, and by 0.16 at most.", "p-type limit: −0.94 eV, counted from the valence-band top into the gap, and so inside the band. Only with the Fermi level there would P on B (2+) cost nothing. This is in the growth that favours p-type doping most, with chemical potentials, counted from the elements at 0 K, of −0.26 eV for B and −0.71 eV for P, in equilibrium with solid B₆P from the Materials Project.", "In that growth, with the Fermi level at the valence-band top, the formation energies, in the order in which the donors would pin it, are 1.89 eV for P on B (2+), 6.25 eV for interstitial B (3+), 5.28 eV for interstitial B (2+, spin 1/2), 2.94 eV for P on B (+, spin 1/2), 8.86 eV for interstitial P (3+), 4.02 eV for the P vacancy (+), 8.71 eV for interstitial P (2+, spin 1/2) and 7.80 eV for interstitial P (+). Where a defect costs more at a greater charge, by these energies it never takes that charge with the Fermi level in the gap. P on B (2+) has 4 P at 2.14 Å, where B had 4 P at 1.96 Å.", "n-type limit: −1.01 eV, counted from the conduction-band bottom into the gap, and so inside the band. Only with the Fermi level there would the B vacancy (3−) and B on P (2−) cost nothing. This is in the growth that favours n-type doping most, with chemical potentials, counted from the elements at 0 K, of −0.79 eV for B and −0.17 eV for P.", "In that growth, with the Fermi level at the conduction-band bottom, the formation energies, in the order in which the acceptors would pin it, are 3.02 eV for the B vacancy (3−), 2.01 eV for B on P (2−), 2.53 eV for the B vacancy (2−, spin 1/2), 2.65 eV for B on P (−, spin 1/2), 6.57 eV for the P vacancy (2−, spin 1/2), 12.07 eV for interstitial P (3−), 5.35 eV for the P vacancy (−, spin 1) and 7.84 eV for interstitial P (−). Where a defect costs more at a greater charge, by these energies it never takes that charge with the Fermi level in the gap. Around the B vacancy (3−), its 4 nearest P (at first 1.96 Å away) move about 0.1 Å inwards.", "The P vacancy (3+) and the P vacancy (2+) are left out, since each doesn't hold that charge here, and takes electrons from the valence band or from distant atoms. The P vacancy (3−) and interstitial P (2−) are left out, since each doesn't hold that charge here, and gives electrons to the conduction band or to distant atoms. Whether a defect holds a charge was tested only in PBEsol or r²SCAN, so a state that is left out might be held with the Fermi level between r²SCAN's band edge and HSE06's. Both limits lie beyond r²SCAN's own band edges, so such a state could pin the Fermi level sooner. A hole or an electron in a wide orbital that is made of a band's own states is taken to move with that band's edge from r²SCAN to HSE06. The formation energies above include that change, which is 0.26 eV for the P vacancy (2−, spin 1/2) and 0.26 eV for interstitial P (3−). Far inside a band, a charge state that wasn't calculated can form first. So may one that the defect doesn't hold at the band's edge. Such a limit can therefore be too hopeful, by up to about 1 eV."]}, "run_times": {"this_property": ["Our DFT code, r²SCAN single point (2 atoms, 7×7×7 k-mesh): 2 s on 4 vCPUs (AMD EPYC).", "Our DFT code, HSE06 single point with band energies (2 atoms, 9×9×9 k-mesh, bands at 3 k-points): 10 s on 16 vCPUs (AMD EPYC).", "Our DFT code, r²SCAN single point with band energies (2 atoms, 9×9×9 k-mesh, bands at 4 k-points): 2 s on 4 vCPUs (AMD EPYC).", "Our DFT code, r²SCAN DFPT Γ-point phonons, permittivity and Born charges with their ground state (2 atoms, 7×7×7 k-mesh, 7×7×7 k-mesh for the density and further k-points of its own for the field's response): 4 s on 4 vCPUs (AMD EPYC).", "pydefect, finite-size charge corrections, 62 runs: 1 to 3 s each on 4 vCPUs (AMD EPYC), summing to 2.1 min.", "Its runs, timed or not, include those on the perfect crystal, and any on an element, but not those behind its hull of competing phases."]}}